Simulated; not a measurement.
{"formula": "Cs6NpO6", "space_group": "R-3", "property": "magnetic ground state among collinear orders", "method": {"name": "r²SCAN", "program": "dft", "known_error": "On compounds of Ce, Yb and the actinides in our tests, it told rightly whether a magnet has a net moment or is an antiferromagnet in 29 of 41, and gave moments to 30 of 43 that have no magnetic order."}, "notes": ["The moments are spins alone, and a site's is that within a sphere whose radius is about 0.4 of its atom's shortest bond.", "The values with spin–orbit coupling rest on a further run, with no atom moved and the spins started along c. All the others leave it out. A small change in an actinide's spin doesn't show that the coupling matters little.", "A partly filled 5f shell has several states in r²SCAN, and a calculation can end in one that is up to 0.1 eV per atom above the lowest, with another gap and another ranking of the magnetic orders.", "The moments on neptunium are the spins alone, without the orbital moment, which opposes the spin and is usually as large or larger. The real moments on neptunium, and their order, may be quite different, or they may vanish.", "r²SCAN puts the filled 5f levels of neptunium too high and the empty ones too low, so the real gap may be much wider than r²SCAN's, as it was by 1.5 to 2 eV in our tests of three dioxides.", "With spin–orbit coupling a gap in r²SCAN is usually too narrow, so it needn't be nearer the real one than the gap without."], "caution": "Some of these results are doubtful; see the notes after them.", "structure": {"cell": {"a": 10.705, "c": 9.811}, "sites": [["Cs", "18f", 0.0484, 0.2457, 0.672], ["Np", "3a", 0, 0, 0], ["O", "18f", 0.0303, 0.1732, 0.1227]], "relaxed_in": "r²SCAN", "starting_structure": "a guess, made by putting other elements into another crystal's structure, and relaxing or resizing it with learned potentials"}, "values": {"magnetic_order": "ferromagnetic", "kind_of_order_is_decided_in_this_method": false, "net_moment_μB_per_formula_unit": 1.0, "magnetisation_T": 0.036, "site_moments_μB": {"Np": 1.05, "O": -0.05}, "with_spin_orbit": {"sizes_of_spin_moments_μB": {"Np": 0.97}, "net_spin_moment_μB_per_formula_unit": 0.95}, "without_it_on_the_same_k_points": {"sizes_of_spin_moments_μB": {"Np": 1.05}, "net_spin_moment_μB_per_formula_unit": 1.0}, "list_of_orders": [{"order": "spins opposed in 1/3 of the Np–Np pairs at 6.99 Å", "energy_meV_per_magnetic_atom": 0.0}, {"order": "parallel spins", "energy_meV_per_magnetic_atom": 0}, {"order": "spins opposed in 2/3 of the Np–Np pairs at 6.99 Å", "energy_meV_per_magnetic_atom": 0.0}, {"order": "spins opposed in all of the Np–Np pairs at 6.99 Å", "energy_meV_per_magnetic_atom": 0.1}]}, "ground_state": {"method": "r²SCAN", "program": "dft", "energy_above_hull_meV_per_atom": 0}, "notes_on_the_results": {"notes": ["By their coarse meshes of k-points, the list's energies can be several meV off.", "The lowest orders that were compared lie within 1 meV per magnetic atom of each other, so in this method the crystal would order only below about 10 K, if at all, unless other pairs of spins couple more strongly.", "The magnetic order is undecided, since the lowest states are too close to rank with confidence. One of them has opposed spins and no net moment, and the values are for another.", "This is the lowest state found from five collinear starts. The list's distances and energies, per Np, are from rougher runs with fewer k-points, on the structure relaxed from parallel spins. With the full k-points, and relaxed only where that promised a gain, the best other state lies within 0.1 meV per Np of it. The list leaves out the state without moments, which lies at +652."]}}